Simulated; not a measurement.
{"material": "amorphous Si₇₀La₁₃Zr₁₀P₇ oxide", "nominal_atomic_percent": {"La": 4.38, "O": 66.33, "P": 2.36, "Si": 23.57, "Zr": 3.37}, "how_its_cells_were_made": "The learned potential PET-MAD-S 1.6 cooled 6 melts of about 100 atoms (starting temperature 3900 to 4300 K) at 86 to 94 K/ps, with its pressure corrected to DFT's, to 45% of their starting temperature, and then to 300 K in a few ps. VASP, in r²SCAN+rVV10 without spin, then relaxed each glass's atoms and volume at 0 K. Springs kept the hot anions from pairing. So fast a quench leaves more disorder than a real glass has, and the composition may really crystallise or unmix.", "cell": "Number 2 of 5. One cell's values scatter about the glass's.", "atoms_in_the_cell": {"La": 5, "O": 67, "P": 3, "Si": 23, "Zr": 3}, "structure": {"method": "A learned potential's quench, last relaxed in r²SCAN+rVV10 by our DFT code.", "cubic_cell_side_angstrom": 11.074, "positions_angstrom": {"La": [[6.41, 7.89, 4.81], [5.33, 3.89, 6.15], [9.74, 9.97, 7.85], [2.83, 6.12, 4.19], [2.61, 9.6, 9.96]], "O": [[6.69, 8.5, 7.99], [10.02, 7.23, 8.52], [5.24, 6.35, 8.38], [2.29, 4.73, 1.7], [4.83, 10.19, 9.33], [6.59, 2.39, 7.8], [10.21, 7.32, 0.08], [7.21, 9.52, 10.27], [6.74, 5.76, 2.36], [10.14, 5.03, 1.23], [0.32, 5.16, 9.36], [2.85, 10.76, 7.02], [0.52, 0.5, 2.4], [7.15, 10.99, 8.07], [2.56, 6.38, 7.83], [11.04, 9.33, 9.59], [0.22, 2.32, 10.18], [4.51, 6.59, 5.92], [9.42, 0.35, 0.53], [7.02, 5.02, 4.99], [7.4, 1.38, 10.0], [3.8, 8.52, 7.64], [5.53, 7.98, 0.64], [8.06, 8.23, 1.27], [2.58, 0.44, 4.17], [0.26, 3.95, 6.85], [3.55, 6.8, 1.58], [0.31, 5.3, 3.56], [9.47, 6.06, 5.22], [9.06, 0.57, 5.7], [4.55, 2.17, 5.07], [2.4, 2.4, 0.5], [4.7, 4.87, 3.61], [0.44, 10.15, 4.54], [0.28, 1.74, 4.75], [1.46, 7.25, 9.83], [2.32, 2.24, 6.71], [6.34, 3.23, 2.69], [6.99, 1.02, 1.41], [0.36, 3.07, 2.16], [9.2, 3.97, 3.58], [4.76, 1.06, 2.75], [7.07, 1.04, 4.06], [2.72, 4.56, 5.79], [7.91, 9.52, 4.74], [1.4, 11.07, 0.01], [8.93, 3.72, 6.21], [2.4, 1.14, 9.13], [8.76, 2.86, 0.59], [5.08, 9.62, 5.64], [7.76, 6.13, 7.5], [3.12, 5.46, 10.36], [2.79, 2.74, 3.16], [9.19, 0.04, 3.07], [9.7, 7.2, 2.86], [2.37, 4.11, 8.47], [10.51, 9.32, 1.66], [0.37, 0.71, 7.44], [4.8, 8.21, 3.08], [0.62, 7.51, 4.62], [9.01, 1.51, 8.12], [8.95, 4.26, 9.13], [4.89, 4.55, 1.12], [7.2, 6.92, 10.06], [3.45, 9.24, 1.14], [2.59, 8.74, 5.35], [0.3, 8.89, 6.82]], "P": [[5.75, 4.67, 2.49], [7.52, 1.43, 8.46], [4.35, 8.18, 1.64]], "Si": [[8.28, 11.05, 4.4], [1.54, 1.46, 10.52], [6.79, 6.91, 8.48], [0.97, 8.92, 5.41], [9.65, 7.99, 1.43], [3.5, 5.35, 0.81], [1.9, 3.8, 6.96], [3.68, 9.53, 6.34], [10.46, 4.28, 2.59], [3.7, 1.58, 3.87], [4.01, 6.93, 7.44], [0.96, 0.5, 3.96], [8.18, 1.41, 0.39], [10.22, 10.89, 1.85], [10.5, 6.58, 4.07], [1.98, 0.94, 7.57], [1.95, 5.62, 9.19], [6.29, 1.57, 2.74], [10.96, 7.72, 9.76], [1.96, 3.12, 1.86], [7.04, 8.14, 0.04], [8.55, 4.64, 4.93], [6.29, 9.83, 8.92]], "Zr": [[9.74, 5.34, 7.79], [10.24, 2.07, 6.35], [10.16, 3.89, 10.64]]}}, "density": {"method": "The volume that VASP's r²SCAN+rVV10 gave after the learned potential's quench.", "known_error": "It was 4% from the measured density (root mean square) in 45 oxide glasses and dense films.", "g_per_cm3": 3.4}, "thermal_conductivity": {"method": "Calculated by the harmonic theory of Allen and Feldman, in r²SCAN+rVV10 without spin, by our plane-wave PAW DFT code. That relaxed the cell's atoms again at its volume, to 0.003 eV/Å, and found its force constants by perturbation theory, at 500 eV and Γ. They were interpolated to 4×4×4 wavevectors, with the long-ranged forces of the Born charges. A mode's diffusivity sums its couplings to the others by the heat flux, and we gave that sum's delta function a Gaussian's standard deviation of 1.4 meV, which is four spacings of the lower half of the modes. The modes have Bose–Einstein statistics, and the structure is frozen at every temperature. Anharmonicity, the long free paths of sound waves, any electrons' heat and a film's interfaces are left out.", "known_error": "It usually reads low, and it failed its check on films. For about 55 bulk oxide glasses at room temperature, it gave a median 0.8 of the measured value, and 0.65 to 1.1 for eight in ten. About a quarter of those were measured as diffusivities, which we multiplied by our own heat capacities. For 19 oxide and nitride films the median was 0.8 too, but that range was 0.5 to 1.6, and it predicted the changes between one laboratory's films no better than assuming none. In–Zn and In–Ga–Zn oxides read 0.45 to 0.75, and no oxide of Hf or Zr could be checked. Other temperatures are nearly unchecked, and the cold values can be much lower still, as Si₃N₄'s was at 100 K.", "at_300_k_w_per_m_k": 0.701, "along_x_y_and_z_at_300_k_w_per_m_k": [0.7, 0.7, 0.703], "by_temperature_w_per_m_k": {"100 K": 0.37, "150 K": 0.497, "200 K": 0.585, "250 K": 0.651, "300 K": 0.701, "400 K": 0.772, "500 K": 0.818, "600 K": 0.849}}, "dielectric_response": {"method": "Perturbation theory in r²SCAN+rVV10 by our DFT code, on a shifted 2×2×2 mesh, with the ions' part from the harmonic modes at Γ. One soft mode can dominate that part in a cell.", "known_error": "These weren't themselves checked against measurements. In 356 oxide cells both constants were a median 2% above those of a method in VASP, whose static constant erred by about 25% against measured oxides. That one was 1.6 to 1.8 times too high for five of nine films with much La or Zr, and only 0.4 to 0.6 of the four highest measured constants, those of Nb₂O₅, SrTa₂O₆, LaLuO₃ and a bismuth borate.", "electronic_dielectric_constant": 2.76, "static_dielectric_constant": 8.2, "mean_born_charges_e": {"La": 3.96, "O": -1.82, "P": 3.73, "Si": 3.36, "Zr": 4.5}}, "notes_on_the_results": {"remarks": ["One melt gave no relaxation. The relaxation stalled."]}, "run_times": ["r²SCAN+rVV10 relaxation, perturbation theory with a field and Allen–Feldman sums in our DFT code (101 atoms): 468 s on 16 vCPUs (AMD EPYC)."]}